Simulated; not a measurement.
{"formula": "ZnAs2", "space_group": "P2_1/c", "property": "relaxed structure and ground state", "method": {"name": "vdW-DF3-opt2", "program": "VASP 6.6.1", "in_general": "The crystal is relaxed with density functional theory in VASP, a plane-wave PAW code, using vdW-DF3-opt2, a nonlocal van der Waals functional, with spin. DFT starts from a learned potential's guess (PET-MAD or PET-OMat) where that lies near the starting structure, and from the starting structure too where the guess goes far. A few collinear magnetic orders are tried wherever a moment survives, and the relaxation keeps the starting symmetry unless such an order lowers it. All this is at 0 K, for perfectly ordered crystals, without zero-point energy, spin–orbit coupling or a Hubbard U. VASP gives the energies, forces and stresses, and our own optimiser moves the atoms and the cell, with the stress corrected for the finite cutoff."}, "values": {"volume_Å3_per_atom": 23.52, "density_g_per_cm3": 5.06, "formation_energy_eV_per_atom": -0.127, "band_gap_eV": 0.21, "least_direct_gap_eV": 0.21, "magnetic_order": "none"}, "structure": {"cell": {"a": 9.297, "b": 7.716, "c": 8.062, "beta": 102.53}, "sites": [["Zn", "4e", 0.0807, 0.2494, 0.394], ["Zn", "4e", 0.3889, 0.6007, 0.2233], ["As", "4e", 0.0666, 0.7436, 0.8927], ["As", "4e", 0.2379, 0.5118, 0.4321], ["As", "4e", 0.2442, 0.5067, 0.9372], ["As", "4e", 0.3857, 0.576, 0.7193]], "relaxed_in": "vdW-DF3-opt2", "starting_structure": "a measured one from the Crystallography Open Database", "before_relaxation": {"space_group": "P2_1/c", "cell": {"a": 9.287, "b": 7.691, "c": 8.01, "beta": 102.28}, "sites": [["Zn", "4e", 0.0809, 0.2479, 0.3957], ["Zn", "4e", 0.3925, 0.5963, 0.2207], ["As", "4e", 0.0691, 0.7468, 0.8919], ["As", "4e", 0.2401, 0.513, 0.4345], ["As", "4e", 0.2414, 0.5082, 0.9368], ["As", "4e", 0.3803, 0.5776, 0.7226]]}}, "measured": ["Measured at an unlisted temperature: a = 9.287 Å, b = 7.691 Å, c = 8.010 Å and β = 102.28° (Fleet, Acta Crystallographica B 30, 122, 1974; COD 2106677). The relaxed volume is 1.0% larger. In the measured cell, the relaxed fractional coordinates put every atom within 0.07 Å of its measured place."], "notes_on_the_results": {"notes": ["Relaxed ZnAs₂: space group P2_1/c, 24 atoms in the primitive cell, 23.52 Å³ per atom, 5.06 g/cm³", "Neighbours: Zn1 has 4 As (2 at 2.42, 1 at 2.47 and 1 at 2.48 Å) [ZnAs₄ tetrahedron]. Zn2 has 4 As (1 at 2.46, 1 at 2.50 and 2 at 2.51 Å) [ZnAs₄ tetrahedron, angles 106 to 124°]. As1 has 2 Zn at 2.42 Å and 2 As at 2.44 Å. As2 has 2 As at 2.44 and 2.47 Å and 2 Zn at 2.48 and 2.51 Å. As3 has 2 As at 2.44 and 2.47 Å and 2 Zn at 2.47 and 2.51 Å. As4 has 2 Zn at 2.46 and 2.50 Å and 2 As at 2.47 Å.", "Formation energy: −0.127 eV per atom, from hcp Zn (space group P6_3/mmc) and grey As (space group R-3m).", "Magnetism: no moments survive from a start with parallel spins.", "Band gap (vdW-DF3-opt2): 0.21 eV, direct, at Γ."]}, "run_times": {"this_calculation": ["The learned potential PET-MAD, first guess at the structure, which DFT may not use (24 atoms): 23 s on 4 vCPUs (AMD EPYC).", "VASP, vdW-DF3-opt2 single point, 3 runs (24 atoms): from 2.3 min (12 k-points, spin-polarised, light settings) to 4.8 min (40 k-points) on 32 vCPUs (AMD EPYC), summing to 11 min.", "The learned potential PET-OMat, finite-difference Hessian to precondition DFT's relaxation (24 atoms): 12 s on 4 vCPUs (AMD EPYC).", "VASP, vdW-DF3-opt2 relaxation (24 atoms, 3×3×3 k-mesh, 5 steps): 8.4 min on 32 vCPUs (AMD EPYC).", "VASP, vdW-DF3-opt2 single point with band energies (24 atoms, 40 k-points, bands at 104 k-points): 16 min on 32 vCPUs (AMD EPYC).", "Together these used 19 vCPU-hours."]}}